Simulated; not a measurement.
{"formula": "CuNpCl6", "space_group": "C2/m", "property": "Mössbauer parameters", "of": {"nucleus": "237Np"}, "method": {"name": "r²SCAN+rVV10", "program": "dft", "known_error": "In our tests its isomer shifts missed 6 measured ones by 6 mm/s on average, of a range of 92."}, "notes": ["The parameters are for atoms at rest. They are calculated with harder PAW data than usual. Velocities are for the γ ray of 59.54 keV. They are calculated without the U, on the structure and in the magnetic order that r²SCAN+U+rVV10 gave. The coupling is eQVzz, for the ground level's tabulated quadrupole moment Q of +3886 mb (Stone, IAEA, INDC(NDS)-0833, 2021).", "The isomer shift is against NpAl₂, from the density at the nucleus by a straight line that is fitted to the measured shifts of 6 sites. So few sites, of which only one is in a metal, make the known error itself unsure. The one of Np(VI) was missed by 16 mm/s when it was left out of the fit. We haven't compared this nucleus's calculated couplings with measured ones.", "Spin–orbit coupling is left out, which can move the gradients at and beside Np. In our tests it moved some heavy elements' by next to nothing, and Bi's in Bi₂Se₃ by over half.", "The gradients are those of the magnetic state, whose order, uneven filling of the orbitals or slight distortion can give a site a gradient or an asymmetry that the structure's symmetry forbids.", "The remaining notes are on the crystal's structure and ground state.", "A partly filled 5f shell has several states in r²SCAN, and a calculation can end in one that is up to 0.1 eV per atom above the lowest, with another gap and another ranking of the magnetic orders.", "The ground state's moments on neptunium are the spins alone, without the orbital moments that spin–orbit coupling brings. The real moments on neptunium, and their order, may be quite different, or they may vanish.", "r²SCAN puts the filled 5f levels of neptunium too high and the empty ones too low, so the real gap may be much wider than r²SCAN's, as it was by 1.5 to 2 eV in our tests of three dioxides.", "With spin–orbit coupling a gap in r²SCAN+U+rVV10 is usually too narrow, so it needn't be nearer the real one than the gap without.", "r²SCAN+U+rVV10 can choose the wrong magnetic order, or give one to a crystal that really has none."], "caution": "The crystal's structure or ground state is in some doubt; see the notes after the results.", "structure": {"cell": {"a": 6.436, "b": 10.628, "c": 6.437, "beta": 111.13}, "sites": [["Cu", "2a", 0, 0, 0], ["Np", "2d", 0, 0.5, 0.5], ["Cl", "4i", 0.2653, 0, 0.7424], ["Cl", "8j", 0.2161, 0.1585, 0.2245]], "relaxed_in": "r²SCAN+U+rVV10 (U = 3 eV on Cu)", "starting_structure": "a calculated one from the Alexandria database"}, "values": {"sites": {"Np": {"isomer_shift_mm_per_s": -5, "quadrupole_coupling_mm_per_s": null}}}, "ground_state": {"method": "r²SCAN+U+rVV10", "program": "dft", "energy_above_hull_meV_per_atom": 33, "magnetic_order": "antiferromagnetic"}, "notes_on_the_results": {"notes": ["At Np the calculation gives a quadrupole coupling eQVzz of +51.51 mm/s, from Vzz = +26.3 along b and η = 0.21, with Vzz in 10²¹ V/m².", "No quadrupole coupling is given as a value, since the f shell may be partly filled, and this calculation can't be relied on for which of its orbitals are filled.", "No hyperfine field is given, since at Np it usually comes mostly from the 5f electrons' orbital moment, which needs spin–orbit coupling.", "The remaining notes are on the crystal's structure and ground state.", "The electrons with a U may settle in several states, and this is the lowest that a search found in this cell."]}, "run_times": {"this_property": ["r²SCAN+rVV10 single point, 2 runs (16 atoms, spin-polarised): 2.6 min (24 k-points) and 3.9 min (100 k-points) on 16 vCPUs (Intel Xeon).", "r²SCAN+rVV10 single point with electric field gradients (16 atoms, 100 k-points, spin-polarised, 800 eV cutoff): 18 min on 32 vCPUs (Intel Xeon).", "Together these used 11 vCPU-hours."]}}